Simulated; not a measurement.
{"formula": "Y2Pt4In3Sn", "space_group": "P-4m2", "property": "electric field gradients and quadrupole couplings", "method": {"name": "r²SCAN", "program": "dft", "known_error": "These runs use's own PAW data, which differ from the ground state's."}, "notes": ["The gradients are for atoms at rest. Vzz is the tensor's principal value of largest size. A coupling is the size of eQVzz/h, for the isotope's tabulated quadrupole moment Q (Stone, IAEA, INDC(NDS)-0833, 2021). A site's number counts its element's sites in the structure's order.", "Spin–orbit coupling is left out, which can move the gradients at and beside Pt, In and Sn. In our tests it moved some heavy elements' by next to nothing, and Bi's in Bi₂Se₃ by over half."], "caution": "Some of these results are doubtful; see the notes after them.", "structure": {"cell": {"a": 4.23, "c": 11.953}, "sites": [["Y", "2g", 0, 0.5, 0.2623], ["Pt", "1a", 0, 0, 0], ["Pt", "1b", 0.5, 0.5, 0], ["Pt", "2g", 0, 0.5, 0.6474], ["In", "1c", 0.5, 0.5, 0.5], ["In", "2g", 0, 0.5, 0.8646], ["Sn", "1d", 0, 0, 0.5]], "relaxed_in": "r²SCAN", "starting_structure": "a guess, made by putting other elements into a known structure and scaling its cell"}, "values": {"sites": {"Y": {"Vzz_1e21_V_per_m2": 7.03, "asymmetry": 0.13}, "Pt1": {"Vzz_1e21_V_per_m2": 6.9, "asymmetry": 0.0, "Vzz_axis": "along c"}, "Pt2": {"Vzz_1e21_V_per_m2": 7.02, "asymmetry": 0.0, "Vzz_axis": "along c"}, "Pt3": {"Vzz_1e21_V_per_m2": -6.3, "asymmetry": 0.55, "Vzz_axis": "along c (towards a neighbouring In)"}, "In1": {"Vzz_1e21_V_per_m2": -8.46, "asymmetry": 0.0, "isotope": "115In", "quadrupole_coupling_size_MHz": 158, "highest_NQR_line_MHz": 26.3}, "In2": {"Vzz_1e21_V_per_m2": -11.9, "asymmetry": 0.04, "isotope": "115In", "quadrupole_coupling_size_MHz": 222, "highest_NQR_line_MHz": 36.9}, "Sn": {"Vzz_1e21_V_per_m2": -5.96, "asymmetry": 0.0}}}, "ground_state": {"method": "r²SCAN", "program": "dft", "energy_above_hull_meV_per_atom": 176, "magnetic_order": "none"}, "notes_on_the_results": {"notes": ["By Löwdin's projections in the DFT code, Pt1's d orbitals hold 9.08 electrons, and dxy + dx²−y² − (dxz + dyz)/2 − dz² is −0.03, with z along the axis of Vzz; Pt2's d orbitals hold 9.08 electrons, and dxy + dx²−y² − (dxz + dyz)/2 − dz² is −0.03, with z along the axis of Vzz; Pt3's d orbitals hold 9.09 electrons, and dxy + dx²−y² − (dxz + dyz)/2 − dz² is 0.00, with z along the axis of Vzz. These counts move charge from anions to cations, so they compare only between sites with like neighbours, and to about 0.03 electron. A positive imbalance makes Vzz more positive, but uneven p orbitals, which aren't counted, often outweigh it.", "The gradient at Pt1, Pt2 and Pt3 is what is left of large parts that cancel.", "At Y, In1, In2 and Sn, a coarser mesh of k-points may change the gradient by up to a quarter, or by 0.04 × 10²¹ V/m² where it is small.", "We haven't compared a gradient at Pt1, Pt2 and Pt3 with measurement, so the known error doesn't cover it.", "The remaining notes are on the crystal's structure and ground state.", "The crystal's relaxation moved far from the starting structure."]}, "run_times": {"this_property": ["r²SCAN single point with electric field gradients (10 atoms, 1,960 k-points): 2.2 min on 4 vCPUs (Intel Xeon).", "r²SCAN single point with electric field gradients on a coarser k-mesh as a check (10 atoms, 864 k-points): 78 s on 4 vCPUs (Intel Xeon).", "r²SCAN single point (10 atoms, 432 k-points): 36 s on 4 vCPUs (AMD EPYC).", "Together these used 16 vCPU-minutes."]}}